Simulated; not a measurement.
{"formula": "VF3", "space_group": "P2_1/c", "property": "magnetic ordering temperature, exchange couplings and magnons", "method": {"name": "r²SCAN+U (U = 1 eV on V) fit to collinear orders' energies, with a classical Monte Carlo", "program": "The DFT code and UppASD 6.0.2", "known_error": "On oxides and fluorides with a U it was mostly too low, and came within a quarter of the measured ordering temperature for 7 of 9 in our first test but only 1 of 11 in a second, where it gave 0.1 to 2 times the measured one, and it was far too high for a ferromagnetic iodide."}, "notes": ["The couplings are from the energies of collinear orders, with the relaxed crystal held. 14 runs were made, in cells of up to 32 atoms. The k-meshes have 24 to 48 points.", "The Curie–Weiss temperature is much rougher than an ordering temperature, and can have the wrong sign where couplings compete.", "A coupling's neighbours are the number of such pairs that an atom of its first site has, on average.", "With the same couplings, quantum spins S would have mean-field and Curie–Weiss temperatures (S + 1)/S times as large as these classical ones.", "With a U the couplings and magnons may still be too strong. Classical spins order too low, which can hide that in the temperature.", "The remaining notes are on the crystal's structure and ground state.", "In our tests on five chlorides and bromides, the gap in r²SCAN with a U was up to 1.5 eV too narrow. We have tested no fluoride, whose gap may be several eV too narrow.", "r²SCAN+U can choose the wrong magnetic order, or give one to a crystal that really has none.", "With a U, an order of the d orbitals can distort a crystal far more than it really does."], "caution": "Some of these results are doubtful; see the notes after them.", "values": {"curie_temperature_K": 39, "mean_field_temperature_K": 64, "curie_weiss_temperature_K": 64, "model_keeps_the_order": true, "magnon_bandwidth_meV": 33, "spin_wave_stiffness_meV_Å2": 29, "exchange_stiffness_pJ_per_m": 0.46, "mean_spins_with_what_they_induce_μB": {"V": 2.0}, "chief_couplings": [{"pair": "V–V", "distance_Å": 3.04, "neighbours": 1, "J_meV": 7.35}, {"pair": "V–V", "distance_Å": 3.62, "neighbours": 2, "J_meV": 1.66}, {"pair": "V–V", "distance_Å": 3.65, "neighbours": 2, "J_meV": 2.89}, {"pair": "V–V", "distance_Å": 4.73, "neighbours": 2, "J_meV": -0.07}, {"pair": "V–V", "distance_Å": 4.73, "neighbours": 2, "J_meV": 0.07}]}, "structure": {"cell": {"a": 4.732, "b": 4.729, "c": 10.009, "beta": 117.32}, "sites": [["V", "4e", 0.1754, 0.0019, 0.1707], ["F", "4e", 0.1, 0.2075, 0.3195], ["F", "4e", 0.1935, 0.6809, 0.5056], ["F", "4e", 0.446, 0.1976, 0.6744]], "relaxed_in": "r²SCAN+U (U = 1 eV on V)", "starting_structure": "a calculated one from the Materials Project"}, "ground_state": {"method": "r²SCAN+U", "program": "dft", "energy_above_hull_meV_per_atom": 41, "magnetic_order": "ferromagnetic"}, "notes_on_the_results": {"notes": ["They are fitted to E = −Σ J e·e over pairs of unit vectors, so a positive J favours parallel spins. There are 7 couplings, out to 5.5 Å, which take in those of longer bonds. Of the couplings, 2 are too small to tell from none, and taken as none. The fit has no separate term for one bond within that reach, at 5.55 Å, so its coupling is either missing or taken in by others. The fit misses the energies by 0.03 meV per spin, where those energies span 16 meV per spin.", "All of one atom's couplings add up to: V +16.4 meV.", "In the model this order is stable against every small turn, so no spiral, canting or other order lies lower.", "The magnons are from linear spin-wave theory without anisotropy. Their stiffness is the geometric mean of three principal values that run from 21 to 42 meV Å².", "The remaining notes are on the crystal's structure and ground state.", "The crystal's relaxation began in space group P4_2/mnm with 16 atoms in the primitive cell, and didn't keep that symmetry.", "The crystal lies 41 meV per atom above another structure of this formula, one from the Materials Project in space group R-3c."]}, "run_times": {"this_property": ["r²SCAN+U single point, 11 runs (spin-polarised): from 10 s (16 atoms, 48 k-points) to 22 s (32 atoms, 30 k-points) on 16 vCPUs, summing to 2.4 min.", "r²SCAN+U single point, 3 runs (16 atoms, 48 k-points, spin-polarised): 22 to 59 s each on 4 vCPUs (Intel Xeon), summing to 2.3 min.", "UppASD, classical Heisenberg Monte Carlo temperature scan with the model's ground state and spin waves (4 spins and 18 couplings per cell, supercells of some thousands of spins): 23 s on 16 vCPUs (Intel Xeon).", "Together these used 54 vCPU-minutes."]}}